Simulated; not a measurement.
{"formula": "Ni2InAl", "space_group": "P6_3/mmc", "property": "relaxed structure and formation energy", "method": {"name": "r²SCAN", "program": "dft", "known_error": "On alloys and other crystals with few anions or none in our tests, it missed measured formation enthalpies by 0.05 eV per atom and volumes by 1.5% on average. Its competing phases and elements may have used any of our builds. Put on one zero, their energies agreed within 0.13 meV per atom in nine of ten, but about one magnetic run in fifty ended in another state."}, "notes": ["A learned potential took the relaxation's first steps, and DFT finished it. No distortion of lower symmetry was looked for, except any that an order of spins or orbitals brings, so the crystal may be unstable against one.", "The hull is built from a list of measured and predicted phases of these elements, in the same method. Most of those were relaxed by a learned potential and then loosely by DFT, which in a few left the potential's cell as it was.", "In our tests the cohesive energies of 22 transition metals missed by 0.4 eV per atom on average, and a compound carries its elements' errors in proportion.", "The states at the Fermi level are averaged over about 0.1 eV.", "Our list of phases has no other structure of this formula, so none was compared."], "values": {"formation_energy_eV_per_atom": -0.358, "energy_above_hull_meV_per_atom": 91, "cohesive_energy_eV_per_atom": 4.18, "band_gap_eV": 0.0, "states_at_fermi_level_per_eV_per_atom": 0.42, "unenhanced_sommerfeld_coefficient_mJ_per_K2_per_mol_of_atoms": 0.99, "density_g_per_cm3": 7.61, "volume_Å3_per_atom": 14.13, "magnetic_order": "none", "dimensions_of_bonding": 3, "is_polar": false, "nearest_neighbours_Å": {"Ni–Al": 2.43, "Ni–In": 2.63}, "neighbours": {"Ni": "3 Al at 2.43 Å, 4 In (1 at 2.63 and 3 at 2.69 Å) and 4 Ni (1 at 2.66 and 3 at 2.68 Å)", "In": "8 Ni (2 at 2.63 and 6 at 2.69 Å) and 6 Al at 3.07 Å", "Al": "6 Ni at 2.43 Å and 6 In at 3.07 Å"}, "shortest_distances_of_other_pairs_Å": {"Al–Al": 3.96}, "lowest_mixture_of_other_formulas": [{"formula": "NiAl", "space_group": "Pm-3m", "share_of_atoms": 0.5, "formation_energy_eV_per_atom": -0.676, "structure_is_from": "the Materials Project"}, {"formula": "NiIn", "space_group": "P6/mmm", "share_of_atoms": 0.5, "formation_energy_eV_per_atom": -0.222, "structure_is_from": "the Materials Project"}], "energy_above_that_mixture_meV_per_atom": 91}, "structure": {"cell": {"a": 4.058, "c": 7.927}, "sites": [["Ni", "4f", "1/3", "2/3", 0.5821], ["In", "2c", "1/3", "2/3", 0.25], ["Al", "2a", 0, 0, 0]], "relaxed_in": "r²SCAN", "before_relaxation": {"source": "a calculated one from the Alexandria database", "space_group": "P6_3/mmc", "cell": {"a": 4.091, "c": 8.067}, "sites": [["Ni", "4f", "1/3", "2/3", 0.5816], ["In", "2c", "1/3", "2/3", 0.25], ["Al", "2a", 0, 0, 0]]}}, "notes_on_the_results": {"notes": ["The formation energy is relative to ferromagnetic fcc Ni, tetragonal In and fcc Al.", "No lower state came from starting with parallel spins."]}, "run_times": {"relaxation_and_ground_state": ["The learned potential PET-OMat, first guess at the structure, which DFT may not use (8 atoms): 10 s on 4 vCPUs (AMD EPYC).", "r²SCAN single point, 5 runs (8 atoms): from 9 s (405 k-points, light settings) to 19 s (1,008 k-points) on 4 vCPUs (Intel Xeon), summing to 65 s.", "r²SCAN relaxation (8 atoms, 405 k-points, 5 steps): 16 s on 4 vCPUs (Intel Xeon).", "r²SCAN relaxation (8 atoms, 1,008 k-points, 4 steps): 7 s on 16 vCPUs (Intel Xeon).", "r²SCAN single point with band energies (8 atoms, 500 k-points, bands at 168 k-points): 27 s on 4 vCPUs (Intel Xeon).", "Together these used 9.7 vCPU-minutes."]}}